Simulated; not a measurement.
{"formula": "Ta2Te2Se", "space_group": "C2/m", "property": "optical response and colour of a metal", "method": {"name": "r²SCAN+rVV10", "program": "dft", "known_error": "In our tests on 21 metals, its reflectance near 633 nm missed the measured one by 4 percentage points in the median, but by 19 to 28 in copper, TiN and AuAl₂, and in an earlier test by 38 in VN."}, "notes": ["The spectrum is that of independent particles, without local fields or spin–orbit coupling. The free electrons' damping isn't calculated, but taken as 0.1 eV. The transitions between bands are smeared by 0.1 eV, and their lifetimes, which would smooth peaks and dips, are left out.", "A reflectance is a flat surface's at normal incidence, and the colour is that of its mirror reflection in daylight. They and ε are means over polarisations. The film is free-standing and has that mean ε, and the sunlight is AM1.5G. The sphere is far smaller than the wavelength, and a value for a range is a mean over photon energy. The dip is the lowest clear local minimum from 390 to 750 nm, and its place is only rough.", "Local fields would change ε most for light polarised perpendicular to its layers.", "The lowest plasmon is taken as the first energy at which ε₁ rises through zero with an ε₂ under 2, or under 5 if that zero is sharp. The strongest peak of energy loss can lie far higher. Over 8 eV ε₁ often grazes zero, so the plasmon can be many eV wide, and another zero could have counted. Its energy hasn't been tested against measurement."], "caution": "The crystal's structure or ground state is in some doubt; see the notes after the results.", "values": {"unscreened_plasma_energy_of_free_electrons_eV": 2.41, "least_unscreened_plasma_energy_over_polarisations_eV": 0.76, "polarisation_of_plasmon_and_onset": "in the direction in which the crystal conducts best", "lowest_plasmon_eV": 19.34, "interband_onset_eV": null, "reflectance_percent": {"450 nm": 39, "550 nm": 39, "633 nm": 37, "650 nm": 36}, "permittivity_at_633_nm": {"ε1": 12, "ε2": 9.3}, "dip_in_reflectance": {"wavelength_nm": 720, "reflectance_percent": 32}, "interband_ε2": {"0.5 eV": 8.2, "0.75 eV": 7.6, "1 eV": 15, "1.25 eV": 11, "1.5 eV": 9.8, "2 eV": 9.9, "3 eV": 9.7, "5 eV": 11}, "colour_CIELAB": {"L*": 68, "a*": -2, "b*": 0, "C*": 2}, "sunlight_absorbed_by_an_opaque_piece_percent": 61, "daylight_through_a_10_nm_film_percent": 36, "width_of_hyperbolic_range_eV": 0.39, "absorption_of_a_small_sphere_in_water_um2_per_um3": {"400 to 700 nm": 10, "700 to 1350 nm": 5.3}, "mean_interband_ε2_from_800_to_2500_nm": 11}, "structure": {"cell": {"a": 15.159, "b": 3.311, "c": 11.813, "beta": 121.73}, "sites": [["Ta", "4i", 0.0791, 0, 0.1381], ["Ta", "4i", 0.2745, 0, 0.6131], ["Te", "4i", 0.0708, 0, 0.3722], ["Te", "4i", 0.2962, 0, 0.2592], ["Se", "4i", 0.4144, 0, 0.0381]], "relaxed_in": "r²SCAN+rVV10", "starting_structure": "a calculated one from the Open Quantum Materials Database"}, "ground_state": {"method": "r²SCAN+rVV10", "program": "dft", "energy_above_hull_meV_per_atom": 45, "magnetic_order": "none"}, "notes_on_the_results": {"notes": ["The free electrons' plasma energy is 2.41 eV (3.7 along b, 1.7 nearly perpendicular to the ab plane and 0.8 at 5° from a). The plasmon is given for light polarised in the direction in which the crystal conducts best. That polarisation's ε₁ first rises through zero at 0.81 eV, but with an ε₂ of 8.4 that is too damped to count as a plasmon. The lowest zero that is sharp, or has little loss, is the plasmon at 19.34 eV.", "Up to 8 eV, the mean ε₂ of the transitions between bands has local peaks of 15 at 1.0 eV, 11 at 2.4 eV and 12 at 4.8 eV. For light polarised in the direction in which the crystal conducts best, the ε₂ of the transitions between bands is already over 1 at 0.3 eV, the lowest energy that is looked at, so no onset is given. A clear window, in which it stays under 1 just above the plasmon, is looked for only where the plasmon lies under 5 eV.", "At 633 nm, by axis, ε is 9.8 + 8.2i at 55° from c, 12 + 4.9i at 23° from a and 13 + 15i along b. Depending on the polarisation, the reflectance runs from 32 to 44%, a contrast of 12 points.", "Between 0.5 and 5 eV, a small sphere of it in water absorbs with its most prominent peak at 1.62 eV, where its cross-section for each volume is 7.9 μm² per μm³ and ε is 2.4 + 8.2i for the polarisation that absorbs most. By 5 eV that cross-section has risen further, to 38. The sphere's plasmon needs ε₁ near −3.5 and a small ε₂.", "From 0.31 eV to 0.70 eV the crystal is hyperbolic: ε₁ is negative for one polarisation and positive for another, and in both larger in size than ε₂. The loss matters least at 0.38 eV, where ε is −74 + 38i along b and 9.3 + 4.7i at 3° from a. Its lower end is set by the positive ε₁, and just beyond it ε is 7.4 + 7.4i at 6° from a. Its upper end is set by the negative ε₁, and just beyond it ε is −8.6 + 8.7i along b.", "The remaining notes are on the crystal's structure and ground state.", "The crystal lies 45 meV per atom above another structure of this formula, one from OQMD in space group C2/m too but with its atoms arranged differently."]}, "run_times": {"this_property": ["r²SCAN+rVV10 single point with independent-particle optics (10 atoms, 300 k-points, 165 bands, k·p interpolation between the k-points): 34 s on 16 vCPUs (AMD EPYC)."]}}